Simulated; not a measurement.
{"formula": "VTe", "space_group": "P4/nmm", "property": "electric field gradients and quadrupole couplings", "method": {"name": "r²SCAN+rVV10", "program": "dft", "known_error": "In our tests on 74 crystals, none a known magnet or with a U, 83 quadrupole couplings lay typically 10% from the measured ones, but small ones can be far off, and in four salts with nearly degenerate d orbitals Fe's Mössbauer splittings were mostly 1.6 to 3 times too large."}, "notes": ["The gradients are for atoms at rest. Vzz is the tensor's principal value of largest size. A coupling is the size of eQVzz/h, for the isotope's tabulated quadrupole moment Q (Stone, IAEA, INDC(NDS)-0833, 2021).", "Spin–orbit coupling is left out, which can move the gradients at and beside Te. In our tests it moved some heavy elements' by next to nothing, and Bi's in Bi₂Se₃ by over half.", "The gradients are those of the magnetic state, whose order, uneven filling of the orbitals or slight distortion can give a site a gradient or an asymmetry that the structure's symmetry forbids. Where it makes a site's atoms differ, the largest is given. An NQR line leaves out the hyperfine field of that order, which would split it.", "The remaining notes are on the crystal's structure and ground state.", "The ground state's two gaps alone don't show whether spin–orbit coupling has inverted the bands.", "r²SCAN+rVV10 can choose the wrong magnetic order, or give one to a crystal that really has none."], "caution": "The crystal's structure or ground state is in some doubt; see the notes after the results.", "structure": {"origin_choice": 2, "cell": {"a": 3.893, "c": 6.714}, "sites": [["V", "2a", 0.75, 0.25, 0], ["Te", "2c", 0.25, 0.25, 0.2773]], "relaxed_in": "r²SCAN+rVV10", "starting_structure": "a calculated one from the Alexandria database"}, "values": {"sites": {"V": {"Vzz_1e21_V_per_m2": -2.54, "asymmetry": 0.55, "Vzz_axis": "at right angles to c (towards a neighbouring V)", "isotope": "51V", "quadrupole_coupling_size_MHz": 3.19, "highest_NQR_line_MHz": 0.662}, "Te": {"Vzz_1e21_V_per_m2": -7.85, "asymmetry": 0.78}}}, "ground_state": {"method": "r²SCAN+rVV10", "program": "dft", "energy_above_hull_meV_per_atom": 307, "magnetic_order": "antiferromagnetic"}, "notes_on_the_results": {"notes": ["By Löwdin's projections, V's d orbitals hold 3.96 electrons, and dxy + dx²−y² − (dxz + dyz)/2 − dz² is −0.21, with z along the axis of Vzz. These counts move charge from anions to cations, so they compare only between sites with like neighbours, and to about 0.03 electron. A positive imbalance makes Vzz more positive, but uneven p orbitals, which aren't counted, often outweigh it.", "The remaining notes are on the crystal's structure and ground state.", "The crystal's relaxation began in space group Pmmn with 4 atoms in the primitive cell, and ended within 0.03 Å of the higher symmetry of space group P4/nmm.", "The crystal lies 307 meV per atom above another structure of this formula, in space group P6_3/mmc.", "In its magnetic order, a distortion strains the crystal by up to 0.7%, which is averaged out in the structure that is given.", "Calculated moments can open a gap as narrow as this crystal's in one that is really a metal, as r²SCAN's do in TaSe₂, though a real gap may also be wider."]}, "run_times": {"this_property": ["r²SCAN+rVV10 single point with electric field gradients (8 atoms, 180 k-points, spin-polarised): 22 s on 16 vCPUs (AMD EPYC).", "r²SCAN+rVV10 single point (8 atoms, 180 k-points, spin-polarised): 25 s on 16 vCPUs (AMD EPYC).", "Together these used 13 vCPU-minutes."]}}